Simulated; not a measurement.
{"formula": "Ni2PdTe6", "space_group": "P-31m", "property": "Bader charges", "method": {"name": "r²SCAN+rVV10, with Bader's analysis of the density", "program": "our DFT code", "known_error": "In our tests on over 100 crystals, our DFT code's and VASP's mean charges of an element differed by 0.01 e in the median, and by about 0.3 e at most, in perchlorates, where our DFT code's match a calculation with all the electrons."}, "notes": ["A Bader charge is not an oxidation state: in a salt it's usually smaller, and in an alloy it also counts how the atoms share the space.", "Our own script averages the atoms' charges, and gives any maximum of the density on a bond between two like atoms of a non-metal or metalloid to those atoms.", "Electrons between the atoms, as in an electride, count as an atom's unless the density has a maximum there.", "The values leave out spin–orbit coupling."], "structure": {"cell": {"a": 6.795, "c": 5.241}, "sites": [["Ni", "2c", "1/3", "2/3", 0], ["Pd", "1a", 0, 0, 0], ["Te", "6k", 0.3462, 0, 0.2519]], "relaxed_in": "r²SCAN+rVV10", "starting_structure": "a calculated one from the Alexandria database"}, "values": {"mean_charges_e": {"Ni": 0.09, "Pd": -0.19, "Te": 0.0}, "mean_basin_volumes_Å3": {"Ni": 12.6, "Pd": 18.3, "Te": 27.7}}, "ground_state": {"method": "r²SCAN+rVV10", "program": "our DFT code", "energy_above_hull_meV_per_atom": 4, "magnetic_order": "none"}, "run_times": {"this_property": ["Our DFT code, r²SCAN+rVV10 single point with Bader charges (9 atoms, 640 k-points): 15 s on 16 vCPUs (AMD EPYC)."]}}